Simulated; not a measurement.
{"formula": "HgMn(SCN)4", "space_group": "I-4", "property": "altermagnetism and spin splitting", "method": {"name": "r²SCAN", "program": "dft", "known_error": "Its classing of a given order agreed with a second analysis for all 137 antiferromagnets in our tests, so it is as sure as the calculated order and structure."}, "notes": ["The values leave out spin–orbit coupling.", "The remaining notes are on the crystal's structure and ground state.", "r²SCAN can choose the wrong magnetic order, or give one to a crystal that really has none."], "caution": "The crystal's structure or ground state is in some doubt; see the notes after the results.", "values": {"is_altermagnet": false, "largest_spin_moment_within_a_sphere_μB": 3.92}, "structure": {"cell": {"a": 11.345, "c": 4.422}, "sites": [["Hg", "2a", 0, 0, 0], ["Mn", "2c", 0, 0.5, 0.25], ["C", "8g", 0.0785, 0.271, 0.8799], ["N", "8g", 0.0481, 0.3565, 0.0048], ["S", "8g", 0.1237, 0.1534, 0.7003]], "relaxed_in": "r²SCAN", "starting_structure": "a calculated one from the Materials Project"}, "ground_state": {"method": "r²SCAN", "program": "dft", "energy_above_hull_meV_per_atom": 260, "magnetic_order": "antiferromagnetic"}, "notes_on_the_results": {"notes": ["In the calculated order, spins are parallel out to 4.42 Å, and opposed in half of the Mn–Mn pairs at 8.32 Å and in none at 8.84 Å. The real crystal's pattern can be another.", "It isn't an altermagnet, since a translation takes one spin's atoms to the other's, which makes the two spins' bands the same at every k-point. None of the orders that were searched is one.", "The remaining notes are on the crystal's structure and ground state.", "Without a U, the gap in r²SCAN of a compound with moments on an open d shell can be several times too narrow."]}}